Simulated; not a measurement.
{"material": "amorphous In₈₃Sn₁₀Si₇ oxide", "family": "amorphous oxide semiconductors", "design": {"base": "In", "second": "Si", "second_percent": 7, "third": "Sn", "third_percent": 10, "fourth": null, "fourth_percent": 0}, "nominal_atomic_percent": {"In": 32.11, "O": 61.32, "Si": 2.71, "Sn": 3.87}, "method": "One cell of this glass, which learned potentials quenched from the melt and DFT then relaxed. One cell's values scatter about the glass's. Springs kept the hot anions from pairing. So fast a quench leaves more disorder than a real glass has, and the composition may really crystallise or unmix. VASP then calculated the cells in r²SCAN+rVV10 at one k-point, without spin. A cell counts as relaxed if no force is over 0.15 eV/Å. A learned potential proposes how the ions follow a strain or a field, and directions in which it slides are pinned. That can leave one cell's modulus a fifth too high. The moduli are Voigt's averages, an upper bound. Neighbours are counted within 1.32 times the cation's usual distance to its three nearest anions, and their means are over the cations. The mean bond length averages each kind of bond's median. The formation energy is from the elements' crystals and molecules, whose runs had their own cutoff and k-meshes, with no correction. The electrons' responses are plain r²SCAN's. The spectrum is of independent electrons on a finer mesh, with the empty bands raised by HSE06's shift. Tauc's line is fitted where α is 30,000 to 200,000 per cm, and no gap is given where it ends well below the cells' lowest transitions. The index is at 633 nm, from ε∞ in a finite field, with that spectrum's dispersion.", "check_against_measurements": {"summary": "Against measurements on dense films and bulk glasses of oxides and oxynitrides, this method's mean error, and its root-mean-square error in a change, were: density 1% low and 5% (45 cases); Young's modulus 18% low and 21% (29 cases); index 1% high and 3% (34 cases); dielectric constant κ 3% low and 37% (76 cases); Tauc gap 13% low and 23% (31 cases, and 1 with no value). Over amorphous materials of all sorts, they were 1% high and 2% for 50 bond lengths, and 1% high and 13% for 53 coordination numbers. No formation energy or thermal conductivity was compared.", "properties": {"density": {"bar": "met", "least_change_taken_as_resolved": "12%"}, "Young's modulus": {"bar": "missed, with an error in a change of 21% (23% among films), against a bar of 11% and 64% for predicting no change", "least_change_taken_as_resolved": "26%"}, "refractive index": {"bar": "missed, with an error in a change of 4.1% among films, against a bar of 3.5% and 19% for predicting no change", "least_change_taken_as_resolved": "7%"}, "dielectric constant κ": {"bar": "missed, with an error in a change of 37% (45% among films), against a bar of 15% and 90% for predicting no change", "least_change_taken_as_resolved": "57%"}, "mean bond length": {"bar": "missed, with an error in a change of 2.7% among films, against a bar of 2% and 22% for predicting no change", "least_change_taken_as_resolved": "4%"}, "mean coordination number": {"bar": "missed, with an error in a change of 13% (15% among films), against a bar of 10% and 69% for predicting no change", "least_change_taken_as_resolved": "17%"}}}, "atoms_in_the_cell": {"In": 32, "O": 62, "Si": 3, "Sn": 4}, "density_g_per_cm3": 6.61, "youngs_modulus_gpa": 115.024, "mean_coordination": 5.59, "mean_bond_length_angstrom": 2.128, "formation_energy_ev_per_atom": -1.896, "bulk_modulus_gpa": 119.712, "shear_modulus_gpa": 42.924, "failures": [], "structure_from_the_learned_potential": {"cubic_cell_side_angstrom": 10.973, "positions_angstrom": {"In": [[0.185, 4.394, 2.541], [9.654, 8.189, 2.624], [7.997, 2.467, 1.102], [6.13, 2.545, 9.059], [8.51, 3.181, 4.571], [1.133, 10.353, 0.937], [6.189, 8.077, 4.184], [4.193, 7.002, 8.991], [4.661, 0.376, 0.632], [0.556, 2.091, 6.281], [1.27, 4.961, 8.414], [2.741, 2.029, 2.611], [9.138, 2.821, 8.479], [0.877, 10.367, 8.582], [7.299, 5.501, 6.272], [5.318, 3.699, 3.691], [7.181, 10.847, 2.966], [2.956, 1.925, 8.644], [9.647, 5.405, 0.037], [6.882, 5.604, 9.49], [5.486, 10.203, 8.116], [10.349, 7.471, 8.011], [3.764, 4.334, 0.387], [0.587, 2.603, 10.753], [2.908, 5.874, 3.391], [4.035, 4.596, 6.762], [3.115, 0.412, 5.326], [3.501, 9.055, 2.928], [0.167, 9.397, 5.193], [8.772, 8.827, 10.32], [8.838, 0.521, 6.605], [2.966, 8.082, 6.307]], "O": [[0.985, 8.752, 7.046], [10.512, 8.631, 0.752], [3.143, 6.267, 10.621], [2.952, 10.864, 1.994], [0.061, 5.954, 6.741], [7.533, 1.096, 4.815], [5.886, 7.355, 10.235], [7.327, 9.27, 8.464], [2.054, 0.638, 7.181], [4.753, 0.795, 9.459], [8.969, 6.263, 2.082], [6.639, 6.035, 4.234], [4.659, 2.679, 7.388], [1.946, 3.404, 7.177], [9.16, 5.199, 5.041], [5.576, 5.929, 7.568], [6.086, 7.411, 1.926], [2.855, 6.194, 7.483], [2.338, 9.538, 4.812], [7.602, 4.207, 8.088], [6.367, 1.12, 1.529], [0.601, 6.624, 9.457], [2.307, 7.541, 2.127], [3.939, 8.806, 8.023], [3.925, 7.446, 4.477], [1.848, 9.133, 10.397], [0.818, 5.42, 4.246], [5.325, 9.852, 3.509], [3.894, 2.297, 0.954], [7.012, 1.143, 7.558], [8.03, 9.044, 3.527], [4.558, 1.807, 4.286], [8.742, 6.772, 9.741], [0.122, 9.957, 3.017], [2.29, 3.568, 9.895], [1.503, 0.845, 10.014], [10.558, 3.99, 9.4], [9.457, 2.704, 6.381], [7.357, 3.631, 2.841], [8.384, 7.121, 7.123], [4.844, 0.022, 6.323], [7.263, 9.316, 0.557], [6.377, 8.606, 6.183], [1.667, 1.554, 4.329], [10.003, 3.451, 0.989], [6.53, 3.578, 5.494], [4.633, 9.244, 0.654], [2.292, 4.117, 2.211], [10.101, 9.32, 8.918], [4.979, 4.977, 2.096], [10.503, 0.422, 5.243], [3.744, 4.54, 4.757], [10.412, 2.889, 3.793], [10.391, 1.062, 8.042], [7.551, 4.745, 0.381], [8.986, 9.466, 6.348], [10.403, 7.545, 4.594], [0.457, 5.798, 1.019], [7.924, 2.081, 10.036], [5.195, 4.249, 9.816], [8.942, 0.901, 2.266], [0.8, 1.414, 1.598]], "Si": [[10.573, 6.002, 5.179], [5.961, 8.333, 0.589], [7.751, 8.618, 6.997]], "Sn": [[7.046, 5.626, 2.197], [1.478, 7.31, 0.211], [10.664, 0.967, 3.264], [5.891, 1.665, 5.921]]}}, "structure_relaxed_by_dft": {"cubic_cell_side_angstrom": 10.949, "positions_angstrom": {"In": [[0.171, 4.394, 2.543], [9.645, 8.161, 2.618], [7.979, 2.464, 1.099], [6.117, 2.543, 9.04], [8.496, 3.16, 4.565], [1.149, 10.344, 0.922], [6.172, 8.055, 4.168], [4.168, 6.991, 8.977], [4.653, 0.386, 0.633], [0.563, 2.086, 6.261], [1.261, 4.955, 8.392], [2.745, 2.027, 2.612], [9.124, 2.811, 8.461], [0.896, 10.333, 8.565], [7.275, 5.481, 6.254], [5.313, 3.691, 3.679], [7.166, 10.816, 2.951], [2.953, 1.923, 8.629], [9.624, 5.395, 0.026], [6.866, 5.602, 9.455], [5.468, 10.178, 8.111], [10.314, 7.468, 7.997], [3.752, 4.332, 0.384], [0.594, 2.608, 10.74], [2.908, 5.854, 3.378], [4.021, 4.581, 6.749], [3.112, 0.402, 5.312], [3.49, 9.032, 2.916], [0.179, 9.373, 5.179], [8.753, 8.83, 10.303], [8.826, 0.503, 6.604], [2.963, 8.058, 6.287]], "O": [[0.985, 8.721, 7.032], [10.498, 8.608, 0.741], [3.13, 6.26, 10.605], [2.948, 10.847, 1.993], [0.048, 5.932, 6.742], [7.523, 1.084, 4.804], [5.872, 7.354, 10.206], [7.311, 9.248, 8.452], [2.059, 0.632, 7.169], [4.741, 0.794, 9.444], [8.955, 6.235, 2.086], [6.623, 6.011, 4.221], [4.651, 2.665, 7.37], [1.947, 3.4, 7.155], [9.139, 5.181, 5.022], [5.561, 5.928, 7.547], [6.082, 7.398, 1.917], [2.842, 6.184, 7.461], [2.338, 9.508, 4.794], [7.585, 4.192, 8.065], [6.348, 1.138, 1.535], [0.587, 6.614, 9.439], [2.291, 7.524, 2.123], [3.916, 8.794, 8.007], [3.924, 7.421, 4.464], [1.855, 9.118, 10.355], [0.831, 5.405, 4.251], [5.313, 9.839, 3.495], [3.87, 2.298, 0.93], [7.001, 1.129, 7.549], [8.014, 9.012, 3.511], [4.543, 1.799, 4.267], [8.713, 6.778, 9.728], [0.133, 9.928, 3.001], [2.283, 3.571, 9.868], [1.503, 0.845, 10.001], [10.535, 3.988, 9.384], [9.445, 2.697, 6.372], [7.35, 3.623, 2.836], [8.35, 7.09, 7.113], [4.836, 0.009, 6.311], [7.236, 9.329, 0.559], [6.347, 8.585, 6.169], [1.66, 1.546, 4.328], [9.974, 3.441, 0.989], [6.513, 3.562, 5.486], [4.612, 9.231, 0.657], [2.279, 4.105, 2.205], [10.077, 9.324, 8.9], [4.965, 4.972, 2.087], [10.477, 0.412, 5.235], [3.743, 4.527, 4.746], [10.4, 2.882, 3.794], [10.379, 1.053, 8.035], [7.523, 4.737, 0.37], [8.966, 9.428, 6.333], [10.384, 7.523, 4.589], [0.447, 5.789, 1.022], [7.91, 2.075, 10.016], [5.176, 4.25, 9.783], [8.925, 0.896, 2.262], [0.803, 1.421, 1.599]], "Si": [[10.553, 5.982, 5.175], [5.944, 8.327, 0.585], [7.723, 8.591, 6.983]], "Sn": [[7.033, 5.61, 2.185], [1.46, 7.303, 0.209], [10.645, 0.959, 3.256], [5.882, 1.65, 5.908]]}}, "run_times": ["melt and quench on the learned potential PET-MAD-S 1.6 (with VASP's single points, to correct its pressure), 6 runs (98 to 101 atoms): 3,124 to 6,775 s each on 16 vCPUs (AMD EPYC, Intel Xeon).", "r²SCAN+rVV10 relaxation in VASP, 6 runs (98 to 101 atoms): 651 to 4,297 s each on 16 vCPUs (AMD EPYC).", "r²SCAN response to a field in VASP, 4 runs (98 to 101 atoms): 1,533 to 2,611 s each on 16 vCPUs (AMD EPYC, Intel Xeon).", "r²SCAN+rVV10 force constants in VASP, 4 runs (98 to 101 atoms): 809 to 1,222 s each on 16 vCPUs (Intel Xeon).", "r²SCAN+rVV10 elastic constants in VASP, 6 runs (98 to 101 atoms): 1,458 to 4,021 s each on 16 vCPUs (AMD EPYC, Intel Xeon).", "HSE06 levels in VASP, 4 runs (98 to 101 atoms): 262 to 421 s each on 16 vCPUs (AMD EPYC, Intel Xeon).", "r²SCAN optical spectrum in VASP, 4 runs (98 to 101 atoms): 1,844 to 2,174 s each on 16 vCPUs (AMD EPYC)."]}